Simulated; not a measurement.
{"property": "XPS core-level shifts at a defect", "host": "Hf₀.₅Zr₀.₅O₂ in hafnia's polar orthorhombic form, with Hf and Zr in alternate (001) planes", "formula": "HfZrO4", "space_group": "Pc", "defect": "F on a site of O next to an interstitial H", "symbol": "F_O–H_i(0)", "charge": 0, "series": ["Core-level shifts of F in Hf₀.₅Zr₀.₅O₂ in hafnia's polar orthorhombic form, with Hf and Zr in alternate (001) planes", "Core-level shifts of the host's atoms around a guest on a site of O next to an interstitial H in Hf₀.₅Zr₀.₅O₂ in hafnia's polar orthorhombic form, with Hf and Zr in alternate (001) planes"], "method": "Every value is calculated by DFT, and not measured, in the plane-wave PAW program VASP 6.6.1. The cell has 144 sites, on a lattice from r²SCAN in our DFT code, with one mean-value k-point, a cutoff of 410 eV and the PAW files F, H, Hf_sv_GW, O and Zr_sv. The start is the lowest state of this charge in an earlier search of many sites, shapes and spins, in r²SCAN and HSE06. Its relaxation is in the meta-GGA r²SCAN, as a closed shell. That state's bonds, charges and core levels are used to choose at most three atoms, within 5.5 Å of the defect. On that structure, r²SCAN, the screened hybrid HSE06 and the GGA PBEsol give each one's binding energy as the difference of two total energies (ΔSCF), without and with a whole core hole. Its electron leaves the cell, the valence electrons relax, and the atoms and the other core electrons are held. The hole has no spin, and there is no spin–orbit coupling. Such an energy holds a constant of the PAW file, so only its shift is given, from a reference in the same supercell. Our own code aligns each cell with the perfect one by its far atoms' core levels, and takes out the potential of a charged defect's images, as Kumagai and Oba's point charges (Phys. Rev. B 89, 195205) in the crystal's calculated static permittivity. Bader charges are from critic2, with the smooth valence density summed in the whole density's basins, so they can differ from all-electron ones. The warm-ups start from neutral atoms' density, which in a charged cell draws a harmless warning from VASP's mixer (BRMIX).", "definitions": "A positive shift is to a higher binding energy. It's that between two peaks of one sample, with one Fermi level, in the limit of few defects. A defect that moves the Fermi level also moves all the peaks together, which isn't counted. A charged defect's own potential is counted, with no screening by free carriers or by a nearby defect of the other sign. The initial-state part is from the Kohn–Sham core level in the ground state, and the screening part is the rest, which is negative where the electrons screen the hole better than at the reference. The final state is the one that an SCF with a closed shell reached, and there are no satellites, widths or intensities. Few atoms lie beside a dilute defect, so a shift doesn't show that its peak could be seen. A small v is a vacancy.", "lab_check": "This method missed its lab check, whose mark was a mean miss of 25%. On 36 shifts of a host's atom with one or two known bonds changed, r²SCAN's mean miss was 0.63 eV, or 56% of the measured shifts' mean size (59% in HSE06 and 52% in PBEsol). Of the 34 that were measured at 0.3 eV or more, it gave 33 the right sign and 1 almost no shift, but it gave the smaller shift of Si–H in silicon the wrong sign. All are lines of O, C, Si, Ge or As, so no metal's line was checked, and none was measured at a lone defect in a bulk crystal. They are of the same bond at a surface, at an interface or in a film, where its strain, screening and charge differ. Our shift was too large in 13 of the 14 where our defect was charged (mostly O–H), and too small in 15 of the 22 where it was neutral. On 6 shifts between two forms of a guest, mostly in heavily doped or implanted samples, r²SCAN's mean miss was 2.55 eV (89%), with every sign right. Most of that miss is from two shifts in SiO₂ between forms of opposite charge, which it made about 2.5 times too large.", "known_error": "In our tests in r²SCAN, a cell about twice as large moved 35 shifts at 16 charged defects by a mean 0.02 eV (1.5% of their mean size) and at most 0.08, and 12 shifts at 6 neutral ones by a mean 0.04 eV (6%) and at most 0.15, at a deep defect in silicon. A cutoff of 600 eV with harder PAW files for the light elements moved 20 shifts by a mean 0.01 eV (0.7%). Like atoms' core levels in the perfect cells differ by up to 0.04 eV, and mostly by under 0.01, so a shift of under 0.1 eV means little. Searching 61 defects again, with three times the random moves, found a lower state at 7 of their 183 stable charges (4%).", "notes": ["H has no core level."], "lines": [{"line": "F 1s", "atom": "F2", "which": "the defect's own F", "neighbours_in_r²SCAN": "2 Hf at 2.13 to 2.75 Å, 2 Zr at 2.15 to 2.52 Å and 6 O at 2.47 to 2.71 Å", "Bader_charge_in_r²SCAN_e": -0.81, "against": "the line of F_O(+1) in the same crystal", "shift_eV": {"r²SCAN": -0.6, "HSE06": -0.59, "PBEsol": -0.53}, "agreement_between_methods": "The three methods agree on the sign. They span 0.07 eV, or 12% of their mean size.", "parts_in_r²SCAN_eV": {"initial_state": -0.48, "screening": -0.12}, "alignment_and_images_included_in_r²SCAN_eV": -0.12, "reference_sites_in_r²SCAN": [{"neighbours": "2 Hf at 2.14 to 2.28 Å, 1 Zr at 2.32 Å and 5 O at 2.49 to 2.73 Å", "Bader_charge_e": -0.81}]}, {"line": "Zr 3d", "atom": "Zr4", "which": "the Zr whose bonds the defect changes most, or one of several such, which is on or near a site of its own, 2.1 Å from the nearest part of the defect", "neighbours_in_r²SCAN": "6 O at 2.05 to 2.35 Å, 1 H at 2.06 Å and 1 F at 2.52 Å", "Bader_charge_in_r²SCAN_e": 2.6, "against": "the line of Zr in the perfect crystal", "shift_eV": {"r²SCAN": -0.14, "HSE06": -0.15, "PBEsol": -0.14}, "agreement_between_methods": "The three methods agree on the sign. They span 0.01 eV, or 7% of their mean size.", "parts_in_r²SCAN_eV": {"initial_state": 0.02, "screening": -0.16}, "alignment_and_images_included_in_r²SCAN_eV": 0.02, "reference_sites_in_r²SCAN": [{"neighbours": "7 O at 2.04 to 2.26 Å", "Bader_charge_e": 2.67}]}, {"line": "O 1s", "atom": "O20", "which": "of the O at and around the defect, the one with the largest initial-state shift, which is on or near a site of its own, 4.3 Å from the nearest part of the defect", "neighbours_in_r²SCAN": "2 Zr at 2.14 to 2.15 Å and 2 Hf at 2.16 to 2.27 Å", "Bader_charge_in_r²SCAN_e": -1.34, "against": "the line of O on the same kind of site in the perfect crystal", "shift_eV": {"r²SCAN": 0.23, "HSE06": 0.24, "PBEsol": 0.22}, "shift_from_the_mean_line_of_all_its_sites_eV": {"r²SCAN": 0.46, "HSE06": 0.48, "PBEsol": 0.45}, "agreement_between_methods": "The three methods agree on the sign. They span 0.02 eV, or 9% of their mean size.", "parts_in_r²SCAN_eV": {"initial_state": 0.22, "screening": 0.01}, "alignment_and_images_included_in_r²SCAN_eV": 0.02, "reference_sites_in_r²SCAN": [{"share": 0.25, "neighbours": "2 Hf at 2.12 to 2.24 Å and 2 Zr at 2.15 to 2.26 Å", "Bader_charge_e": -1.34, "shift_from_the_mean_eV": 0.21}, {"is_this_atom's": true, "share": 0.25, "neighbours": "2 Hf at 2.13 to 2.25 Å and 2 Zr at 2.13 to 2.26 Å", "Bader_charge_e": -1.34, "shift_from_the_mean_eV": 0.23}, {"share": 0.25, "neighbours": "2 Hf at 2.04 to 2.13 Å and 1 Zr at 2.17 Å", "Bader_charge_e": -1.32, "shift_from_the_mean_eV": -0.22}, {"share": 0.25, "neighbours": "2 Zr at 2.04 to 2.16 Å and 1 Hf at 2.13 Å", "Bader_charge_e": -1.32, "shift_from_the_mean_eV": -0.22}]}], "structure_in_r²SCAN": {"shape": "One H lies between the sites, with 1 Hf at 1.97 Å, 1 F at 2.05 Å, 1 Zr at 2.06 Å and 2 O at 2.18 to 2.26 Å. One F lies 0.59 Å from a 3-fold site of O, with 1 H at 2.05 Å, 2 Hf at 2.13 to 2.75 Å, 2 Zr at 2.15 to 2.52 Å and 6 O at 2.47 to 2.71 Å. Those two atoms are 2.05 Å apart. The site of O that holds F is of kind 4 of 4, which has 2 Zr at 2.04 to 2.16 Å and 1 Hf at 2.13 Å in the perfect crystal.", "largest_force_eV_per_Å": 0.03, "triplet_above_the_closed_shell_at_this_structure_and_k_point_eV": 4.13, "nearest_and_most_shifted_atoms": {"columns": "atom, x, y and z (Å from the defect's middle), Bader charge (e), and initial-state shift (eV; F 1s, Hf 4f, O 1s and Zr 3d) from its own site in the perfect crystal, or for one of the defect's own atoms from its reference", "rows": ["H1 -0.162 -0.560 0.845 -0.52 –", "F2 0.162 0.560 -0.845 -0.81 -0.48", "Hf3 -0.393 -0.795 2.785 +2.60 -0.15", "Zr4 1.844 -0.795 0.461 +2.60 +0.02", "Hf5 -0.456 -0.835 -2.337 +2.66 +0.14", "Zr6 -0.818 2.001 0.419 +2.68 +0.46", "O7 0.725 -2.367 1.688 -1.33 -0.20", "O8 1.402 0.195 2.291 -1.31 +0.15", "O9 -1.327 0.967 2.227 -1.31 +0.06", "O10 -2.031 -1.805 1.620 -1.33 +0.07", "O11 1.295 0.235 -3.012 -1.31 -0.06", "O12 0.830 2.967 -0.907 -1.33 -0.08", "O13 0.799 -2.013 -0.946 -1.35 +0.19", "O14 2.657 0.902 -0.342 -1.33 +0.04", "O15 -1.359 0.875 -2.965 -1.31 -0.03", "Zr16 -0.746 -3.084 0.343 +2.67 +0.05", "O17 -2.478 0.922 -0.367 -1.32 +0.16", "Hf18 2.225 -3.176 2.900 +2.65 -0.23", "O19 -2.008 -1.781 -3.483 -1.34 +0.16", "O20 -2.010 3.309 1.624 -1.34 +0.22"]}, "references": {"F_O(+1)": "One F lies on a 3-fold site of O, with 2 Hf at 2.14 to 2.28 Å, 1 Zr at 2.32 Å and 5 O at 2.49 to 2.73 Å. The site of O that holds F is of kind 3 of 4, which has 2 Hf at 2.04 to 2.13 Å and 1 Zr at 2.17 Å in the perfect crystal."}, "primitive_cell_Å": ["0.0000 5.0511 0.0000", "-0.0077 0.0000 5.0781", "5.2654 0.0000 -0.0080"], "supercell_matrix": [[-2, 1, -1], [1, -2, -1], [-1, -2, 1]], "nearest_image_Å": 12.5}, "run_times": ["r²SCAN relaxation in VASP, with core levels and a triplet's single point, 2 runs (144 to 145 atoms): 876 to 1,292 s each on 16 vCPUs (AMD EPYC).", "r²SCAN relaxation of the perfect cell in VASP, with core levels (144 atoms): 748 s on 16 vCPUs (AMD EPYC).", "r²SCAN single point in VASP, and its Bader charges in critic2, 3 runs (144 to 145 atoms): 203 to 243 s each on 16 vCPUs (AMD EPYC, Intel Xeon).", "r²SCAN single points without a core hole and with each, in VASP, from a semilocal warm-up, 4 runs (144 to 145 atoms): 449 to 1,071 s each on 16 vCPUs (AMD EPYC, Intel Xeon).", "HSE06 single point without a core hole, in VASP, from a semilocal warm-up, 3 runs (144 to 145 atoms): 1,034 to 1,451 s each on 16 vCPUs (AMD EPYC, Intel Xeon).", "HSE06 single point with a core hole, in VASP, from a semilocal warm-up, 9 runs (144 to 145 atoms): 953 to 1,768 s each on 16 vCPUs (AMD EPYC, Intel Xeon).", "PBEsol single points without a core hole and with each, in VASP, from a semilocal warm-up, 4 runs (144 to 145 atoms): 162 to 780 s each on 16 vCPUs (AMD EPYC, Intel Xeon).", "PBEsol single point without a core hole, in VASP, from a semilocal warm-up (144 atoms): 122 s on 16 vCPUs (AMD EPYC)."]}